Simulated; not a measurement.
{"formula": "CaGeO3", "space_group": "P-1", "property": "point defect", "of": {"defect": "Al on Ge's site", "site": ["Ge", "2i", 0.4466, 0.7738, 0.0945]}, "method": {"name": "r²SCAN supercell at one k-point, searched from several starting structures in PBEsol, corrected for its size, and set against HSE06's band edges", "program": "VASP 6.6.1, with our DFT code for the band edges and the permittivity, and pydefect 0.10.1 for the correction", "known_error": "Twenty-four acceptors' levels were 0.26 eV from measured ones on average, and mostly too deep; formation energies were 0.5 eV off for Schottky and Frenkel pairs, nearly all in halides, and a like calculation of neutral oxygen vacancies was 0.8 eV off."}, "notes": ["Only the nearest neighbours are listed, so longer bonds may be left out. An element's sites are numbered in the order in which the structure lists them.", "The remaining notes are on the crystal's structure and ground state.", "A real form can lie above another if it is made at high pressure or temperature. DFT can also misrank two forms, as r²SCAN puts rutile above anatase, and hcp Co above bcc.", "The gap in r²SCAN is typically 20 to 30% too narrow, by our tests."], "caution": "Some of these results are doubtful; see the notes after them.", "structure": {"cell": {"a": 7.301, "b": 7.543, "c": 8.135, "alpha": 103.48, "beta": 94.69, "gamma": 90.11}, "sites": [["Ca", "2i", 0.0305, 0.2536, 0.0124], ["Ca", "2i", 0.2586, 0.9268, 0.7078], ["Ca", "2i", 0.2613, 0.426, 0.7084], ["Ge", "2i", 0.2221, 0.5558, 0.3223], ["Ge", "2i", 0.2251, 0.1063, 0.3184], ["Ge", "2i", 0.4466, 0.7738, 0.0945], ["O", "2i", 0.026, 0.5735, 0.192], ["O", "2i", 0.0278, 0.0239, 0.1883], ["O", "2i", 0.2252, 0.6373, 0.538], ["O", "2i", 0.2304, 0.1267, 0.5321], ["O", "2i", 0.2594, 0.3197, 0.2707], ["O", "2i", 0.2892, 0.7257, 0.9194], ["O", "2i", 0.3165, 0.2292, 0.904], ["O", "2i", 0.4186, 0.6296, 0.2387], ["O", "2i", 0.421, 0.9969, 0.2261]], "relaxed_in": "r²SCAN", "starting_structure": "a measured one from the Crystallography Open Database"}, "values": {"stable_charges": null, "transition_levels": null}, "ground_state": {"method": "r²SCAN", "program": "our DFT code", "energy_above_hull_meV_per_atom": 12, "magnetic_order": "none"}, "notes_on_the_results": {"notes": ["Charges from +3 to −1 were calculated, in a supercell of 60 atoms whose images lie 9.7 Å apart. There, at one mean-value k-point, away from Γ, VASP relaxed 96 defect structures with PBEsol, and then, with r²SCAN, the best at each charge that the defect held. A relaxation stops, often at its first step in the second functional, once it is predicted to gain under 4 meV more in the first or 8 meV in the second, and that gain is counted. One that runs out of steps may have up to 50 meV left. The size correction (after Kumagai and Oba) uses a static permittivity of 7.3 to 8.2 by axis. Each of three sites of Ge had its own search through the charges. The numbers here are for the site Ge3, on which the defect costs least in PBEsol at a charge of −1.", "The band edges are HSE06's, by our DFT code, 5.4 eV apart. Aligned by the mean electrostatic potential, HSE06's valence-band top lies 0.79 eV below r²SCAN's, and its conduction-band bottom 0.36 eV above r²SCAN's, whose gap is 4.28 eV with the supercell's settings. Unless it is said below, a deep level stays put while those edges move, so its depth changes by that edge's shift.", "The defect's levels aren't settled, since at a charge of +3 and +2 the whole cell rearranged. Started from the same rearrangement, the perfect supercell gains nothing that matters in PBEsol, so the rearrangement is the defect's own, and reaches too far for this cell.", "The study goes on without counting those runs of the defect, so none of the numbers below is settled. As the Fermi level rises through the gap, the defect's charge goes from +2 to 0, then −1. (+2/0) lies 0.21 eV above the valence-band top and 5.22 eV below the conduction-band bottom. It takes more than one electron at once (negative U), and there the charge +1 lies 0.10 eV higher. (0/−1) lies 1.53 eV above the valence-band top and 3.89 eV below the conduction-band bottom. A missing state could only deepen the acceptor level.", "At a charge of −1, it has 4 O at 1.74 to 1.79 Å, where Ge had 4 O at 1.72 to 1.80 Å. At a charge of 0, with one unpaired electron and 76% of the atoms' spin on one O, it has 4 O at 1.71 to 1.81 Å, where Ge had 4 O at 1.72 to 1.80 Å. At a charge of +2, with one unpaired electron and 68% of the atoms' spin on four O, it has 4 O at 1.70 to 1.90 Å, where Ge had 4 O at 1.72 to 1.80 Å (of which 1 O is now 2.40 Å away), and lies 1.1 Å off the site, and one O atom has moved 1.0 Å towards the defect's site, and two O have formed a bond of 1.44 Å.", "Formation energy, not settled: 1.34 eV with the Fermi level in mid-gap (2.11 eV at the valence-band top and −1.37 eV at the conduction-band bottom), under the conditions of growth that favour the defect most, with chemical potentials, counted from the elements at 0 K, of −7.21 eV for Al and −3.45 eV for Ge, in equilibrium with O₂ gas at 1000 K and 1 bar, solid CaGe₂O₅ from the Materials Project, solid Ca₂GeO₄ from the Materials Project and solid Ca₃Al₂Ge₃O₁₂ from the Materials Project. Where the energy is below zero, the defect would form until it had moved the Fermi level. These energies put the crystal 3 meV per atom above its competing phases of other formulas, which is within the functional's error, so it is taken as level with them, which narrows the chemical potentials' range or fixes them.", "At a charge of 0 the defect can capture an electron from the conduction-band bottom, which frees 3.89 eV. Its luminescence isn't settled, since its levels aren't, so these numbers are only for information. The atoms then move, by 2.8 amu^½ Å in mass-weighted distance, and give 1.28 eV to phonons, so the emission peaks at 2.60 eV. Of that relaxation, 0.40 eV is the correction for the cell's size, mostly for the ions' polarisation beyond it. The motion and its forces are only those within the cell. By the forces that set off that motion, the phonons' mean energy is 56 meV, and so the Huang–Rhys factor is 23. That makes the band 0.63 eV wide at half its height in the cold, and 0.71 eV at 300 K. The two states' parabolas cross 1.3 eV up, which is the classical barrier to capture without light. Any error in HSE06's gap passes into these energies.", "At a charge of +3, +2 and 0 at least one starting structure didn't settle, or rearranged the whole cell, and is left out. That near the valence-band top, and at so high a charge, (+2/0) may not lie in the gap at all, given the error of the correction for the cell's size. (+2/0) lies inside r²SCAN's own valence band, and is in the gap only if it really stays put while that edge moves to HSE06's.", "The levels on the other sites are only for information, and are from r²SCAN's energies, counted from HSE06's valence-band top. On Ge1 it costs 0.03 eV more in mid-gap, and has (0/−1) at 2.19 eV, though that isn't settled. On Ge2 it costs 0.15 eV more in mid-gap, and has (+1/0) at 0.39 eV; (0/−1) at 1.97 eV. On Ge1 the levels aren't settled, since at a charge of +2 the whole cell rearranged. Started from the same rearrangement, the perfect supercell gains nothing that matters in PBEsol, so the rearrangement is the defect's own, and reaches too far for this cell. So a lower state on another site may have been missed.", "These further numbers aren't settled. States at a charge of +3 and +2 aren't counted, since the whole cell rearranged. If they are counted, then by r²SCAN's own states, at +3, +2, +1, 0 and −1, (+2/0) lies 0.70 eV above the valence-band top, and the uncounted state at a charge of +3 misses being stable by 0.80 eV.", "The remaining notes are on the crystal's structure and ground state.", "The crystal lies 12 meV per atom above another structure of this formula, one from the Materials Project in space group I4_1/a."]}, "run_times": {"this_property": ["Our DFT code, r²SCAN single point (30 atoms, 24 k-points): 8 s on 16 vCPUs (AMD EPYC).", "Our DFT code, HSE06 single point with band energies (30 atoms, 18 k-points, bands at 6 k-points): 3.8 min on 16 vCPUs (AMD EPYC).", "Our DFT code, r²SCAN single point with band energies (30 atoms, 48 k-points, bands at 4 k-points): 12 s on 16 vCPUs (AMD EPYC).", "Our DFT code, r²SCAN DFPT Γ-point phonons, permittivity and Born charges with their ground state (30 atoms, 24 k-points, further k-points of its own for the field's response): 2.0 min on 16 vCPUs (AMD EPYC).", "pydefect, finite-size charge corrections, 106 runs: 1 to 4 s each on 4 vCPUs, summing to 3.2 min.", "Its runs, timed or not, include those on the perfect crystal, and any on an element, but not those behind its hull of competing phases."]}}